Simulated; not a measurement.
{"formula": "YSc3O6", "space_group": "Ia-3", "property": "vacancy", "of": {"defect": "Sc vacancy", "charge": 0}, "method": {"name": "r²SCAN supercell, relaxed in a fixed cell", "program": "dft", "known_error": "In 25 pure metals the vacancy's energy was 0.3 eV from the measured one on average and up to 1.1 eV off, and five vacancies other than O's in compounds with a gap were 0.2 to 1.1 eV too low; no alloy or metallic compound was checked, and of magnetic compounds only two oxides, whose O vacancies were 0.3 and 0.9 eV too high."}, "notes": ["It is in a supercell of 80 atoms that repeats every 10.0 Å.", "In the compound the chemical potential of Sc is at most its element's, and wherever it is lower, the vacancy costs less by as much.", "Only the neutral defect was calculated, though in a crystal with a gap a charged one may cost less.", "The remaining notes are on the crystal's structure and ground state.", "The gap in r²SCAN is typically 20 to 30% too narrow, by our tests."], "caution": "Some of these results are doubtful; see the notes after them.", "values": {"formation_energy_with_its_atom_put_in_its_element_eV": 13.19, "the_same_with_no_atom_moved_eV": 15.52, "element_as": "hcp Sc (space group P6_3/mmc, ferromagnetic in r²SCAN, unlike the real metal; the moments lower that metal by about 40 meV per Sc atom)", "change_of_net_moment_muB": 1.0}, "structure": {"cell": {"a": 10.032}, "sites": [["Y", "8a", 0, 0, 0], ["Sc", "24d", 0.2804, 0, 0.25], ["O", "48e", 0.1022, 0.1484, 0.6318]], "relaxed_in": "r²SCAN", "starting_structure": "an ordered model of a disordered alloy, made by putting other elements into a structure from the Materials Project or the Crystallography Open Database and relaxing it with the learned potential PET-OMat"}, "ground_state": {"method": "r²SCAN", "program": "dft", "energy_above_hull_meV_per_atom": 33, "magnetic_order": "none"}, "notes_on_the_results": {"notes": ["Relaxing moves the nearest atoms: 6 O by between 0.23 Å inwards and 0.31 Å outwards. That counts only the distance from the site, and the whole move is up to 0.81 Å. The distances that shorten by 0.4 Å or more, to under 3.6 Å, are 1 O–O from 2.89 to 1.33 Å, 2 O–Y from 3.90 to 3.25 Å, 2 O–Sc from 3.81 to 3.36 Å and 2 O–Sc from 4.00 to 3.39 Å.", "The crystal's gap in r²SCAN is 4.18 eV, and the vacancy leaves 1.0 empty states in it, about 1.2 eV above the valence band.", "Many real oxides, nitrides and halides trap a hole on one or two anions beside a cation's vacancy, and a functional without exact exchange tends to spread it. So such a vacancy's empty levels may lie much deeper in the gap, and nothing here shows that it is a shallow acceptor.", "A learned potential (PET-OMat) gave DFT its first guess. It also pushed the atoms around this vacancy to look for other minima, and found six low ones, of which DFT took the four lowest. One of those led DFT to the form that counts. Such a search can miss a still lower one. Four further starting structures for DFT had a new bond between two of the vacancy's anions. Those gave no clearly lower form. Also relaxed: the same site from another pushed guess, 0.77 eV higher (its largest move is O's 1.42 Å and its shortest new contact is O–O at 1.33 Å); the same site from another pushed guess, 0.84 eV higher (its largest move is O's 1.37 Å and its shortest new contact is O–O at 1.37 Å); the same site from another pushed guess, 1.09 eV higher (its largest move is O's 1.23 Å and its shortest new contact is O–O at 1.34 Å); the same site from its first guess, 1.21 eV higher."]}, "run_times": {"this_property": ["The learned potential PET-OMat, relaxations of a supercell with a vacancy (79 atoms, 1 defect position): 73 s on 16 vCPUs (AMD EPYC).", "r²SCAN relaxation in a fixed cell, 21 runs (2×2×2 k-mesh): from 32 s (80 atoms, 5 steps) to 3.0 min (79 atoms, spin-polarised, 13 steps) on 16 vCPUs (AMD EPYC), summing to 31 min.", "r²SCAN single point, 24 runs (79 atoms, spin-polarised): from 39 s (2×2×2 k-mesh) to 82 s (3×3×3 k-mesh) on 16 vCPUs (AMD EPYC), summing to 20 min.", "r²SCAN single point, 2 runs (40 atoms): 15 s (16 k-points) and 19 s (54 k-points) on 4 vCPUs (AMD EPYC).", "Together these used 14 vCPU-hours.", "Its runs, timed or not, include those on the perfect crystal, but not any shared ones behind its element's energy."]}}